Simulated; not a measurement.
{"formula": "TiVF6", "space_group": "R-3", "property": "Bader charges", "method": {"name": "r²SCAN+U (U = 1.4 eV on Ti and 1 eV on V), with Bader's analysis of the density", "program": "our DFT code", "known_error": "In our tests on over 100 crystals, our DFT code's and VASP's mean charges of an element differed by 0.01 e in the median, and by about 0.3 e at most, in perchlorates, where our DFT code's match a calculation with all the electrons."}, "notes": ["A Bader charge is not an oxidation state: in a salt it's usually smaller, and in an alloy it also counts how the atoms share the space.", "Our own script averages the atoms' charges, and gives any maximum of the density on a bond between two like atoms of a non-metal or metalloid to those atoms.", "The remaining notes are on the crystal's structure and ground state.", "In our tests on five chlorides and bromides, the gap in r²SCAN with a U was up to 1.5 eV too narrow. We have tested no fluoride, whose gap may be several eV too narrow.", "r²SCAN+U can choose the wrong magnetic order, or give one to a crystal that really has none."], "structure": {"cell": {"a": 5.308, "c": 13.62}, "sites": [["Ti", "3a", 0, 0, 0], ["V", "3b", 0, 0, 0.5], ["F", "18f", 0.0127, 0.421, 0.7468]], "relaxed_in": "r²SCAN+U (U = 1.4 eV on Ti and 1 eV on V)", "starting_structure": "a calculated one from the Alexandria database"}, "values": {"mean_charges_e": {"Ti": 2.53, "V": 1.81, "F": -0.72}, "mean_basin_volumes_Å3": {"Ti": 6.7, "V": 9.6, "F": 15.1}}, "ground_state": {"method": "r²SCAN+U", "program": "our DFT code", "energy_above_hull_meV_per_atom": 0, "magnetic_order": "ferromagnetic"}, "notes_on_the_results": {"notes": ["The basins leave out 4% of the cell, where the density is under 0.001 electrons per bohr³."]}, "run_times": {"this_property": ["Our DFT code, r²SCAN+U single point with Bader charges (8 atoms, 8×8×8 k-mesh, spin-polarised): 12 s on 16 vCPUs (AMD EPYC)."]}}